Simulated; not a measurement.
{"formula": "MgZn2Te3", "space_group": "Cc", "property": "point defect", "of": {"defect": "Zn on Te's site", "site": ["Te", "4a", 0.3702, 0.2424, 0.6284]}, "method": {"name": "r²SCAN+rVV10 supercell at one k-point, searched from several starting structures in PBEsol, corrected for its size, and set against HSE06's band edges", "program": "VASP 6.6.1, with our DFT code for the band edges and the permittivity, and pydefect 0.10.1 for the correction", "known_error": "This sort of defect wasn't checked systematically, but donors' levels deeper than 0.1 eV were 0.4 eV from measured ones on average, and anion vacancies' 0.6 eV; formation energies were 0.5 eV off for Schottky and Frenkel pairs, nearly all in halides, and a like calculation of neutral oxygen vacancies was 0.8 eV off."}, "notes": ["Charges from +2 to −4 were calculated, in a supercell of 48 atoms whose images lie 11.6 Å apart. There, at one mean-value k-point, away from Γ, VASP relaxed 23 defect structures with PBEsol, and then, with r²SCAN+rVV10, the best at each charge that the defect held. A relaxation stops, often at its first step in the second functional, once it is predicted to gain under 4 meV more in the first or 8 meV in the second, and that gain is counted. One that runs out of steps may have up to 50 meV left. The size correction (after Kumagai and Oba) uses a static permittivity of 9.2 to 9.3 by axis. Of three sites it is on the one that is lowest at a charge of −4, by 0.58 and 0.69 eV in PBEsol. Its other charges were started only there, and on another site its levels may differ.", "The remaining notes are on the crystal's structure and ground state.", "The gap in r²SCAN+rVV10 is typically 20 to 30% too narrow, by our tests.", "With spin–orbit coupling a gap in r²SCAN+rVV10 is usually too narrow, so it needn't be nearer the real one than the gap without."], "caution": "Some of these results are doubtful; see the notes after them.", "structure": {"cell": {"a": 7.594, "b": 13.187, "c": 7.57, "beta": 109.24}, "sites": [["Mg", "4a", 0, 0.0854, 0], ["Zn", "4a", 0.0005, 0.2537, 0.4993], ["Zn", "4a", 0.0011, 0.417, -0.0005], ["Te", "4a", 0.3681, 0.4094, 0.1139], ["Te", "4a", 0.3702, 0.2424, 0.6284], ["Te", "4a", 0.3875, 0.082, 0.1295]], "relaxed_in": "r²SCAN+rVV10", "starting_structure": "a calculated one from the Alexandria database"}, "values": {"host_band_gap_eV": 2.59, "stable_charges": [2, 1, 0, -1, -2], "transition_levels": [{"charges": "+2/+1", "above_valence_band_eV": 0.84, "below_conduction_band_eV": 1.75}, {"charges": "+1/0", "above_valence_band_eV": 0.95, "below_conduction_band_eV": 1.63}, {"charges": "0/-1", "above_valence_band_eV": 1.62, "below_conduction_band_eV": 0.96}, {"charges": "-1/-2", "above_valence_band_eV": 2.05, "below_conduction_band_eV": 0.54}], "formation_energy_with_fermi_level_at_valence_band_top_eV": {"+2": 0.96, "+1": 1.8, "0": 2.75, "-1": 4.38, "-2": 6.43, "-3": 9.44, "-4": 12.26}, "formation_energy_with_fermi_level_in_mid_gap_eV": 2.75, "growth_for_these_energies": {"favours_the_defect": "most", "chemical_potentials_from_elements_at_0_K_eV": {"Zn": 0.0, "Te": -1.07}, "in_equilibrium_with": ["the phases into which the crystal would decompose, in its place", "elemental Zn", "solid ZnTe from the Materials Project"]}, "opposite_growth": {"chemical_potentials_from_elements_at_0_K_eV": {"Zn": -0.98, "Te": -0.09}, "in_equilibrium_with": ["the phases into which the crystal would decompose, in its place", "solid MgTe from the Materials Project", "solid ZnTe from the Materials Project", "solid MgTe₂ from the Materials Project"], "adds_to_formation_energy_eV": 1.96}, "unpaired_electrons": {"+2": 0, "+1": 1, "0": 0, "-1": 1, "-2": 0}, "capture_of_a_carrier": {"charge_before": -1, "captures": "hole", "zero_phonon_line_eV": 1.62, "relaxation_energy_eV": 0.33, "mean_phonon_energy_meV": 18, "huang_rhys_factor": 18.6, "classical_barrier_to_nonradiative_capture_eV": 1.27, "emission_peak_if_radiative_eV": 1.29, "emission_width_at_300_K_eV": 0.31}}, "ground_state": {"method": "r²SCAN+rVV10", "program": "our DFT code", "energy_above_hull_meV_per_atom": 15, "magnetic_order": "none"}, "notes_on_the_results": {"notes": ["Aligned by the mean electrostatic potential, HSE06's valence-band top lies 0.27 eV below r²SCAN+rVV10's, and its conduction-band bottom 0.15 eV above r²SCAN+rVV10's, whose gap is 2.17 eV with the supercell's settings. These values leave out spin–orbit coupling, which narrows the ground state's gap by 0.25 eV. Unless it is said below, a deep level stays put while those edges move, so its depth changes by that edge's shift.", "At a charge of −2, it has 3 Zn at 2.33 to 2.41 Å and 1 Mg at 2.61 Å, where Te had 3 Zn at 2.65 Å and 1 Mg at 2.78 Å, and lies 0.6 Å off the site, and one Mg atom has moved 0.8 Å towards the defect's site. At a charge of −1, with one unpaired electron and 59% of the atoms' spin on three Zn, it has 3 Zn at 2.41 to 2.46 Å and 1 Mg at 2.76 Å, where Te had 3 Zn at 2.65 Å and 1 Mg at 2.78 Å, and lies 0.5 Å off the site, and one Zn atom has moved 0.9 Å off its site. At a charge of 0, it has 3 Zn at 2.44 to 2.68 Å and 1 Mg at 2.85 Å, where Te had 3 Zn at 2.65 Å and 1 Mg at 2.78 Å, and lies 0.5 Å off the site, and one Zn atom has moved 0.8 Å off its site. At a charge of +1, with one unpaired electron and 58% of the atoms' spin on three Zn, it has 2 Zn at 2.48 to 2.59 Å and 1 Mg at 3.01 Å, where Te had 3 Zn at 2.65 Å and 1 Mg at 2.78 Å (of which 1 Zn is now 3.16 Å away), and lies 0.5 Å off the site. At a charge of +2, it has 2 Zn at 2.78 Å and 1 Mg at 3.00 Å, where Te had 3 Zn at 2.65 Å and 1 Mg at 2.78 Å (of which 1 Zn is now 4.35 Å away), and lies 1.1 Å off the site.", "At a charge of −4 it or the atoms near it can rearrange, but the best such structure that was found misses being stable by 0.66 eV where it comes nearest: it has 3 Zn at 2.35 to 2.39 Å, 1 Mg at 2.58 Å and 1 Te at 2.79 Å, where Te had 3 Zn at 2.65 Å and 1 Mg at 2.78 Å, and lies 0.9 Å off the site, and one Mg atom has moved 1.0 Å towards the defect's site.", "These energies put the crystal 15 meV per atom above its competing phases of other formulas, which is within the functional's error, so it is taken as level with them, which narrows the chemical potentials' range or fixes them.", "At a charge of −1 the defect can capture a hole from the valence-band top, which frees 1.62 eV. The atoms then move, by 5.5 amu^½ Å in mass-weighted distance, and give 0.33 eV to phonons, so the emission peaks at 1.29 eV. Of that relaxation, 0.06 eV is the correction for the cell's size, mostly for the ions' polarisation beyond it. The motion and its forces are only those within the cell. By the forces that set off that motion, the phonons' mean energy is 18 meV, and so the Huang–Rhys factor is 19. That makes the band 0.18 eV wide at half its height in the cold, and 0.31 eV at 300 K. The two states' parabolas cross 1.3 eV up, which is the classical barrier to capture without light. Any error in HSE06's gap passes into these energies. Stiff modes rule the phonons' mean energy, so the Huang–Rhys factor is a lower bound. In our tests in GaN, this method's emission peaks were 0.15 to 0.9 eV too low.", "These further numbers aren't settled. At a charge of −1 the search for a trapped hole found one that is bound by 2.05 eV, but only 19% of it lies on its leading atom. The distortion that traps the hole costs 0.38 eV, so that its light would peak at 0.16 eV.", "The size correction reaches 2.9 eV, so the energy at a charge of −3 and −4 is less sure. The charge +1 is stable by only 0.06 eV, which is within this method's error, so it may not be stable at all. Only the nearest neighbours are listed, so longer bonds may be left out. HSE06 often makes so wide a gap too narrow, by a few tenths of an eV or, in the widest, by over 2 eV, so levels may lie further from one edge or both than is given, and one just inside the true gap may be missed. The edges' error also passes into the formation energies of charged states, and of those with a shallow or localised carrier."]}, "run_times": {"this_property": ["Our DFT code, r²SCAN single point, 2 runs (12 atoms): 14 s (3×3×3 k-mesh) and 23 s (5×5×5 k-mesh) on 4 vCPUs.", "Our DFT code, r²SCAN single point with band energies, 3 runs (12 atoms): from 13 s (3×3×3 k-mesh, bands at 5 k-points) to 76 s (4×4×4 k-mesh, bands at 4 k-points) on 4 vCPUs, summing to 1.9 min.", "Our DFT code, HSE06 single point with band energies (12 atoms, 3×3×3 k-mesh, bands at 3 k-points): 2.2 min on 16 vCPUs (AMD EPYC).", "Our DFT code, r²SCAN DFPT Γ-point phonons, permittivity and Born charges with their ground state (12 atoms, 36 k-points, 6×6×6 k-mesh for the density and further k-points of its own for the field's response): 9 s on one H100 GPU.", "pydefect, finite-size charge corrections, 31 runs: 2 to 3 s each on 4 vCPUs, summing to 65 s.", "Its runs, timed or not, include those on the perfect crystal, and any on an element, but not those behind its hull of competing phases."]}}